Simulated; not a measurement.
{"formula": "Ca3Pt", "space_group": "Pnma", "property": "plasma frequency and Fermi velocity", "method": {"name": "r²SCAN", "program": "The DFT code and BoltzTraP2 26.3.1", "known_error": "In our tests on 28 metals, its plasma frequencies missed the measured ones by 13% in the median and were mostly too high, most of all in the magnets Fe and FeSn, at 1.7 and 2.6 times the measured."}, "notes": ["BoltzTraP2 interpolated the bands from 1323 irreducible k-points. The sums over the Fermi surface are at 300 K, without spin–orbit coupling. The plasma frequency is Drude's, unscreened. All electrons are taken to have one mean free path λ, which isn't calculated. Correlations that make electrons heavier are left out."], "values": {"plasma_frequency_eV": 2.63, "rms_fermi_velocity_1e5_m_per_s": 3.85, "resistivity_times_mean_free_path_1e-16_ohm_m2": 29.2, "lowest_plasma_frequency_eV": 2.22, "highest_plasma_frequency_eV": 2.9, "resistivity_times_mean_free_path_along_best_axis_1e-16_ohm_m2": 24.4, "resistivity_times_mean_free_path_along_worst_axis_1e-16_ohm_m2": 37.9}, "structure": {"cell": {"a": 7.723, "b": 9.502, "c": 6.616}, "sites": [["Ca", "4c", 0.0421, 0.25, 0.1448], ["Ca", "8d", 0.1673, 0.0666, 0.6639], ["Pt", "4c", 0.3745, 0.25, 0.9567]], "relaxed_in": "r²SCAN", "starting_structure": "a calculated one from the Alexandria database"}, "ground_state": {"method": "r²SCAN", "program": "dft", "energy_above_hull_meV_per_atom": 5, "magnetic_order": "none"}, "notes_on_the_results": {"notes": ["The plasma frequency is 2.90 eV along c, 2.73 along a and 2.22 along b, with a root mean square of 2.63. On their own k-mesh, these sums have 0.54 states per eV and atom at the Fermi level.", "The resistivity times λ is 24.4 × 10⁻¹⁶ Ω m² along c, 28.3 along a and 37.9 along b, with a harmonic mean of 29.2."]}, "run_times": {"this_property": ["r²SCAN single point with band energies, 10 runs (16 atoms, 96 k-points): from 25 s (bands at 200 k-points) to 72 s (bands at 320 k-points) on 16 vCPUs, summing to 6.7 min.", "BoltzTraP2, band interpolation and Boltzmann transport, 5 runs (16 atoms): from 3 s (8 bands, 39 irreducible k-points) to 14 s (10 bands, 1,323 irreducible k-points) on 4 vCPUs (AMD EPYC), summing to 29 s.", "Together these used 1.8 vCPU-hours."]}}